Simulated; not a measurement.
{"formula": "LiAsTeO6", "space_group": "P-31c", "property": "electric field gradients and quadrupole couplings", "method": {"name": "r²SCAN", "program": "dft", "known_error": "In our tests on 74 crystals, 83 quadrupole couplings of various elements lay typically 10% from the measured ones, and within 25% four times in five, though small ones can be far off."}, "notes": ["The gradients are for atoms at rest. Vzz is the tensor's principal value of largest size. A coupling is the size of eQVzz/h, for the isotope's tabulated quadrupole moment Q (Stone, IAEA, INDC(NDS)-0833, 2021).", "Spin–orbit coupling is left out, which can move the gradients at and beside Te. In our tests it moved some heavy elements' by next to nothing, and Bi's in Bi₂Se₃ by over half.", "The remaining notes are on the crystal's structure and ground state.", "The gap in r²SCAN is typically 20 to 30% too narrow, by our tests."], "caution": "Some of these results are doubtful; see the notes after them.", "structure": {"cell": {"a": 4.957, "c": 9.433}, "sites": [["Li", "2b", 0, 0, 0], ["As", "2c", "1/3", "2/3", 0.25], ["Te", "2d", "2/3", "1/3", 0.25], ["O", "12i", 0.0137, 0.3744, 0.1395]], "relaxed_in": "r²SCAN", "starting_structure": "a calculated one from the Alexandria database"}, "values": {"sites": {"Li": {"Vzz_1e21_V_per_m2": -0.011, "asymmetry": 0.0, "isotope": "7Li", "quadrupole_coupling_size_MHz": 0.011, "highest_NQR_line_MHz": 0.005}, "As": {"Vzz_1e21_V_per_m2": 1.96, "asymmetry": 0.0, "Vzz_axis": "along c", "isotope": "75As", "quadrupole_coupling_size_MHz": 14.7, "highest_NQR_line_MHz": 7.36}, "Te": {"Vzz_1e21_V_per_m2": 5.51, "asymmetry": 0.0}, "O": {"Vzz_1e21_V_per_m2": -12.5, "asymmetry": 0.84, "isotope": "17O", "quadrupole_coupling_size_MHz": 7.71, "highest_NQR_line_MHz": 2.1}}}, "ground_state": {"method": "r²SCAN", "program": "dft", "energy_above_hull_meV_per_atom": 0, "magnetic_order": "none"}, "notes_on_the_results": {"notes": ["By Löwdin's projections, As's p orbital along the axis of Vzz holds 0.65 electrons, and the two across it 0.67 each on average. These counts move charge from anions to cations, so they compare only between sites with like neighbours, and to about 0.03 electron. In our tests an imbalance of under 0.2 electron followed the gradient poorly.", "Where the asymmetry is near 1, Vzz's sign and axis say little."]}, "run_times": {"this_property": ["r²SCAN single point with electric field gradients (18 atoms, 256 k-points): 11 s on 4 vCPUs (AMD EPYC).", "r²SCAN single point (18 atoms, 256 k-points): 30 s on 4 vCPUs (Intel Xeon).", "Together these used 2.7 vCPU-minutes."]}}